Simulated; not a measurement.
{"formula": "BiAlOsO6", "space_group": "P312", "property": "plasma frequency and Fermi velocity", "method": {"name": "r²SCAN", "program": "The DFT code and BoltzTraP2 26.3.1", "known_error": "In our tests on 28 metals, its plasma frequencies missed the measured ones by 13% in the median and were mostly too high, most of all in the magnets Fe and FeSn, at 1.7 and 2.6 times the measured."}, "notes": ["BoltzTraP2 interpolated the bands from 709 irreducible k-points. The sums over the Fermi surface are at 300 K, without spin–orbit coupling, averaged over magnetic domains. The plasma frequency is Drude's, unscreened. All electrons are taken to have one mean free path λ, which isn't calculated. Correlations that make electrons heavier are left out.", "These are the figures of the magnetic order that is given, and can change much with that order.", "The remaining notes are on the crystal's structure and ground state.", "Without a U, r²SCAN can turn an insulating oxide or halide with moments into a metal.", "The magnetic orders were compared without spin–orbit coupling, which is strong on Os, and can change which is lowest.", "r²SCAN can give a metal moments that are too large, or that the real one lacks, and can choose the wrong order."], "caution": "Some of these results are doubtful; see the notes after them.", "structure": {"cell": {"a": 5.059, "c": 4.92}, "sites": [["Bi", "1a", 0, 0, 0], ["Al", "1d", "1/3", "2/3", 0.5], ["Os", "1f", "2/3", "1/3", 0.5], ["O", "6l", 0.0031, 0.3753, 0.2872]], "relaxed_in": "r²SCAN", "starting_structure": "a calculated one from the Alexandria database"}, "values": {"plasma_frequency_eV": 1.18, "rms_fermi_velocity_1e5_m_per_s": 1.83, "resistivity_times_mean_free_path_1e-16_ohm_m2": 68.3, "lowest_plasma_frequency_eV": 0.99, "highest_plasma_frequency_eV": 1.48, "resistivity_times_mean_free_path_along_best_axis_1e-16_ohm_m2": 46.5, "resistivity_times_mean_free_path_along_worst_axis_1e-16_ohm_m2": 89.0}, "ground_state": {"method": "r²SCAN", "program": "dft", "energy_above_hull_meV_per_atom": 32, "magnetic_order": "antiferromagnetic", "kind_of_order_is_decided_in_this_method": false}, "notes_on_the_results": {"notes": ["The plasma frequency is 0.99 eV in the ab plane and 1.48 along c, with a root mean square of 1.18. On their own k-mesh, these sums have 0.19 states per eV and atom at the Fermi level.", "The resistivity times λ is 89.0 × 10⁻¹⁶ Ω m² in the ab plane and 46.5 along c, with a harmonic mean of 68.3.", "In this method it has few carriers, whose number rests on a slight overlap of the bands, so these figures are only rough.", "The remaining notes are on the crystal's structure and ground state.", "The magnetic order is undecided, since the states that were compared may fill their orbitals differently.", "In its magnetic order, a distortion strains the crystal by up to 0.8% and shifts atoms by up to 0.06 Å, which is averaged out in the structure that is given."]}, "run_times": {"this_property": ["r²SCAN single point with band energies, 5 runs (18 atoms, 500 k-points, spin-polarised): from 52 s (bands at 275 k-points) to 3.6 min (bands at 709 k-points) on 16 vCPUs, summing to 10 min.", "BoltzTraP2, band interpolation and Boltzmann transport, 3 runs (18 atoms, 6 bands): from 2 s (110 irreducible k-points) to 3 s (709 irreducible k-points) on 4 vCPUs (AMD EPYC), summing to 7 s.", "Together these used 2.8 vCPU-hours."]}}